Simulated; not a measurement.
{"formula": "CuZnP4O12", "space_group": "C2/c", "property": "electronic permittivity and Born charges", "method": {"name": "HSE06 perturbation theory, with the ions held, on the structure from r²SCAN, in its magnetic order", "program": "dft", "known_error": "In our tests of HSE06 on 15 magnetic insulators, beside four in which it gave no value or didn't finish, the electronic permittivity was typically 6% from the measured one, and no crystal's mean error was much over 10%, except in two compounds of Eu, whose values were 20 and 51% too high."}, "notes": ["The indices and the reflectance, at normal incidence, hold well below the gap and above the vibrations, and the polarisability is by Clausius and Mossotti's relation. A single permittivity is a mean over directions, and the single index and the reflectance follow from the mean electronic permittivity. The principal indices are listed lowest first, and the birefringence is their spread.", "Tensors have x along a and y in the plane of a and b, and a Born tensor is that of the atom at its site's listed position, with a row for each direction of the field. An element's sites are numbered in the structure's order.", "The structure's stability wasn't tested in HSE06.", "The remaining notes are on the crystal's structure and ground state.", "r²SCAN can choose the wrong magnetic order, or give one to a crystal that really has none."], "caution": "Some of these results are doubtful; see the notes after them.", "structure": {"cell": {"a": 12.212, "b": 8.182, "c": 9.649, "beta": 118.97}, "sites": [["Cu", "4c", 0.25, 0.25, 0], ["Zn", "4e", 0, 0.5563, 0.25], ["P", "8f", 0.0092, 0.2371, 0.474], ["P", "8f", 0.1954, 0.0009, 0.6945], ["O", "8f", 0.0402, 0.3827, 0.4108], ["O", "8f", 0.0377, 0.2546, 0.9091], ["O", "8f", 0.0884, 0.126, 0.1709], ["O", "8f", 0.1307, 0.1222, 0.5478], ["O", "8f", 0.2056, 0.4129, 0.8285], ["O", "8f", 0.2389, 0.0818, 0.8488]], "relaxed_in": "r²SCAN", "starting_structure": "a calculated one from the Materials Project"}, "values": {"electronic_permittivity": 2.69, "refractive_index": 1.64, "principal_refractive_indices": [1.617, 1.647, 1.657], "birefringence": 0.04, "reflectance_below_the_gap": 0.059, "electronic_polarisability_Å3_per_formula_unit": 18.1, "electronic_permittivity_tensor": [[2.62, 0, -0.02], [0, 2.75, 0], [-0.02, 0, 2.71]], "born_charges_e": [{"site": "Cu", "mean": 2.33, "tensor": [[2.11, 0.11, -0.33], [-0.07, 2.33, 0], [-0.35, 0.27, 2.57]]}, {"site": "Zn", "mean": 2.6, "tensor": [[2.45, 0, -0.19], [0, 2.71, 0], [0.06, 0, 2.65]]}, {"site": "P1", "mean": 3.6, "tensor": [[3.51, 0.2, 0.21], [-0.33, 3.88, 0.3], [0.14, -0.41, 3.42]]}, {"site": "P2", "mean": 3.71, "tensor": [[3.61, -0.56, 0.39], [-0.13, 3.82, 0.11], [0.22, 0.42, 3.71]]}, {"site": "O1", "mean": -1.51, "tensor": [[-1.19, -0.44, 0.28], [-0.38, -1.94, 0.48], [0.24, 0.57, -1.39]]}, {"site": "O2", "mean": -1.61, "tensor": [[-1.85, -0.08, 0.33], [-0.34, -1.36, 0.46], [0.36, 0.24, -1.62]]}, {"site": "O3", "mean": -1.72, "tensor": [[-1.68, 0.77, -0.55], [0.8, -1.94, 0.73], [-0.51, 0.69, -1.54]]}, {"site": "O4", "mean": -1.73, "tensor": [[-1.46, 0.75, -0.63], [0.66, -1.96, 0.89], [-0.54, 0.86, -1.76]]}, {"site": "O5", "mean": -1.68, "tensor": [[-2.18, -0.63, 0.1], [-0.53, -1.53, 0.4], [0.04, 0.36, -1.32]]}, {"site": "O6", "mean": -1.54, "tensor": [[-1.04, 0.18, 0.12], [0.2, -1.48, -0.78], [0.2, -0.81, -2.11]]}]}, "ground_state": {"method": "r²SCAN", "program": "dft", "energy_above_hull_meV_per_atom": 8, "magnetic_order": "antiferromagnetic"}, "notes_on_the_results": {"notes": ["Where the gap without exact exchange is narrow or closed, as it is here, HSE06's electronic permittivity can be far off.", "The remaining notes are on the crystal's structure and ground state.", "Without a U, the gap in r²SCAN of a compound with moments on an open d shell can be several times too narrow."]}, "run_times": {"this_property": ["HSE06 single point (36 atoms, 18 k-points, spin-polarised): 2.1 min on 16 vCPUs (Intel Xeon).", "HSE06 DFPT permittivity and Born charges with their ground state (36 atoms, 18 k-points, further k-points of its own for the field's response, spin-polarised): 22 min on 32 vCPUs (Intel Xeon).", "Together these used 13 vCPU-hours."]}}